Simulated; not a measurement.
{"formula": "TaNbIrPt", "space_group": "Pmmm", "property": "relaxed structure and formation energy", "method": {"name": "r²SCAN", "program": "dft", "known_error": "On alloys and other crystals with few anions or none in our tests, it missed measured formation enthalpies by 0.05 eV per atom and volumes by 1.5% on average. Its competing phases and elements may have used any of our builds. Put on one zero, their energies agreed within 0.13 meV per atom in nine of ten, but about one magnetic run in fifty ended in another state."}, "notes": ["A learned potential took the relaxation's first steps, and DFT finished it. No distortion of lower symmetry was looked for, except any that an order of spins or orbitals brings, so the crystal may be unstable against one.", "The values with spin–orbit coupling rest on a further run, with no atom moved. All the others leave it out.", "The hull is built from a list of measured and predicted phases of these elements, in the same method. Most of those were relaxed by a learned potential and then loosely by DFT, which in a few left the potential's cell as it was.", "In our tests the cohesive energies of 22 transition metals missed by 0.4 eV per atom on average, and a compound carries its elements' errors in proportion.", "The states at the Fermi level are averaged over about 0.1 eV.", "The formation energy is relative to bcc Ta, bcc Nb, fcc Ir and fcc Pt.", "Our list of phases has no other structure of this formula, so none was compared."], "structure": {"cell": {"a": 3.987, "b": 4, "c": 4.001}, "sites": [["Ta", "1a", 0, 0, 0], ["Nb", "1g", 0, 0.5, 0.5], ["Ir", "1d", 0.5, 0, 0.5], ["Pt", "1f", 0.5, 0.5, 0]], "relaxed_in": "r²SCAN", "before_relaxation": {"source": "a calculated one from the Alexandria database", "space_group": "Pmmm", "cell": {"a": 4.021, "b": 4.022, "c": 4.025}, "sites": [["Ta", "1a", 0, 0, 0], ["Nb", "1g", 0, 0.5, 0.5], ["Ir", "1d", 0.5, 0, 0.5], ["Pt", "1f", 0.5, 0.5, 0]]}}, "values": {"formation_energy_eV_per_atom": -0.677, "energy_above_hull_meV_per_atom": 4, "cohesive_energy_eV_per_atom": 7.47, "band_gap_eV": 0.0, "states_at_fermi_level_per_eV_per_atom": 0.64, "unenhanced_sommerfeld_coefficient_mJ_per_K2_per_mol_of_atoms": 1.5, "density_g_per_cm3": 17.21, "volume_Å3_per_atom": 15.95, "magnetic_order": "none", "formation_energy_with_spin_orbit_eV_per_atom": -0.676, "band_gap_with_spin_orbit_eV": 0.0, "states_at_fermi_level_with_spin_orbit_per_eV_per_atom": 0.63, "dimensions_of_bonding": 3, "is_polar": false, "nearest_neighbours_Å": {"Nb–Ir": 2.82, "Ta–Pt": 2.82}, "neighbours": {"Ta": "4 Pt at 2.82 Å, 4 Ir at 2.82 Å and 4 Nb at 2.83 Å [cuboctahedron]", "Nb": "4 Ir at 2.82 Å, 4 Pt at 2.82 Å and 4 Ta at 2.83 Å [cuboctahedron]", "Ir": "4 Nb at 2.82 Å, 4 Ta at 2.82 Å and 4 Pt at 2.83 Å [cuboctahedron]", "Pt": "4 Ta at 2.82 Å, 4 Nb at 2.82 Å and 4 Ir at 2.83 Å [cuboctahedron]"}, "shortest_distances_of_other_pairs_Å": {"Ta–Ta": 3.99, "Nb–Nb": 3.99, "Ir–Ir": 3.99, "Pt–Pt": 3.99}, "lowest_mixture_of_other_formulas": [{"formula": "TaIr", "space_group": "Cmcm", "share_of_atoms": 0.5, "formation_energy_eV_per_atom": -0.652, "structure_is_by_analogy": true}, {"formula": "NbPt", "space_group": "P4/mmm", "share_of_atoms": 0.5, "formation_energy_eV_per_atom": -0.71, "structure_is_by_analogy": true}], "energy_above_that_mixture_meV_per_atom": 4}, "notes_on_the_results": {"notes": ["The TaIr in the mixture lies 11 meV per atom below a measured form, which is in space group Pmma (COD 1523600).", "No lower state came from starting with parallel or opposed spins."]}, "run_times": {"relaxation_and_ground_state": ["The learned potential PET-MAD, first guess at the structure, which DFT may not use (4 atoms): 13 s on 4 vCPUs (AMD EPYC).", "r²SCAN single point, 12 runs: from 5 s (4 atoms, 490 k-points, light settings) to 19 s (8 atoms, 250 k-points, spin-polarised, light settings) on 4 vCPUs (AMD EPYC), summing to 2.1 min.", "r²SCAN relaxation (4 atoms, 588 k-points, 5 steps): 13 s on 4 vCPUs (AMD EPYC).", "r²SCAN relaxation (4 atoms, 3,168 k-points, 5 steps): 15 s on 16 vCPUs (AMD EPYC).", "r²SCAN single point with band energies (4 atoms, 686 k-points, bands at 530 k-points): 15 s on 4 vCPUs (AMD EPYC).", "r²SCAN single point with density of states (4 atoms, 2,000 k-points): 21 s on 4 vCPUs (AMD EPYC).", "r²SCAN+SOC single point with density of states (4 atoms, 2,000 k-points): 21 s on 16 vCPUs (AMD EPYC).", "Together these used 22 vCPU-minutes."]}}